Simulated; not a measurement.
{"material": "amorphous Ta₇₅Ti₂₅ oxide", "nominal_atomic_percent": {"O": 70.37, "Ta": 22.22, "Ti": 7.41}, "how_its_cells_were_made": "The learned potential PET-MAD-S 1.6 cooled 6 melts of about 99 atoms (starting temperature 4000 to 4400 K) at 88 to 96 K/ps, with its pressure corrected to DFT's, to 45% of their starting temperature, and then to 300 K in a few ps. VASP, in r²SCAN+rVV10 without spin, then relaxed each glass's atoms and volume at 0 K. Springs kept the hot anions from pairing. So fast a quench leaves more disorder than a real glass has, and the composition may really crystallise or unmix.", "cell": "Number 4 of 6. One cell's values scatter about the glass's.", "atoms_in_the_cell": {"O": 69, "Ta": 22, "Ti": 7}, "structure": {"method": "A learned potential's quench, last relaxed in r²SCAN+rVV10 by our DFT code.", "cubic_cell_side_angstrom": 11.383, "positions_angstrom": {"O": [[6.16, 1.59, 3.33], [2.05, 3.6, 6.02], [5.19, 6.74, 8.11], [3.52, 2.44, 3.96], [11.21, 10.93, 3.09], [2.58, 0.17, 2.64], [4.71, 10.79, 4.13], [11.38, 2.13, 6.65], [8.54, 10.06, 0.46], [5.89, 4.32, 6.79], [3.34, 6.38, 6.13], [9.02, 0.84, 10.28], [0.12, 4.12, 4.32], [8.95, 0.76, 7.63], [8.96, 9.55, 9.07], [10.82, 8.72, 10.88], [0.02, 11.17, 9.4], [7.21, 9.2, 4.07], [4.52, 1.23, 1.2], [8.83, 8.35, 6.43], [9.5, 6.03, 8.66], [7.5, 7.75, 0.73], [1.52, 1.3, 0.08], [1.45, 3.07, 2.38], [6.36, 11.18, 10.97], [5.67, 7.85, 5.36], [6.27, 2.96, 0.32], [8.38, 3.27, 7.53], [2.11, 7.85, 9.72], [9.57, 8.44, 2.3], [10.79, 11.07, 0.72], [8.38, 0.11, 2.71], [1.8, 8.6, 6.14], [7.72, 3.44, 4.57], [4.51, 4.59, 1.65], [9.51, 5.17, 5.82], [1.97, 10.25, 11.18], [0.22, 5.98, 10.22], [1.85, 6.79, 0.6], [8.53, 6.7, 3.88], [5.41, 7.38, 2.59], [5.69, 9.85, 1.93], [6.48, 1.68, 9.19], [6.39, 5.28, 10.8], [2.51, 5.51, 3.81], [1.9, 1.95, 8.75], [4.32, 2.96, 10.14], [10.31, 5.74, 2.38], [5.43, 8.54, 10.64], [0.35, 6.96, 4.65], [8.54, 3.51, 10.22], [10.96, 3.73, 8.64], [5.33, 5.31, 4.46], [11.16, 10.6, 6.32], [11.06, 3.62, 11.37], [11.12, 8.29, 8.07], [2.46, 4.28, 11.26], [7.29, 5.31, 2.03], [7.26, 6.27, 6.3], [9.04, 5.6, 0.18], [2.02, 4.89, 8.54], [2.15, 10.46, 8.26], [3.4, 8.36, 3.9], [3.88, 0.37, 9.93], [1.21, 9.13, 1.83], [4.13, 5.99, 10.36], [7.53, 7.47, 9.14], [8.47, 2.9, 1.85], [9.27, 1.33, 4.74]], "Ta": [[2.29, 7.27, 4.88], [9.27, 7.87, 8.19], [4.27, 0.97, 3.07], [5.93, 6.91, 9.83], [5.24, 6.04, 6.31], [7.78, 4.36, 6.18], [5.22, 1.36, 10.79], [6.64, 9.51, 0.39], [10.2, 0.82, 6.27], [8.24, 1.99, 9.01], [9.92, 10.54, 10.35], [1.21, 8.45, 11.38], [5.29, 9.0, 3.71], [10.19, 4.83, 10.05], [10.48, 5.66, 4.26], [7.97, 1.91, 3.34], [9.7, 10.32, 2.15], [2.04, 3.76, 4.08], [1.22, 3.35, 7.75], [1.99, 0.26, 9.76], [8.71, 6.72, 1.8], [2.18, 5.99, 10.17]], "Ti": [[5.53, 5.61, 2.73], [4.65, 4.35, 11.21], [1.26, 3.06, 0.58], [0.88, 9.52, 7.35], [7.69, 4.03, 0.52], [7.67, 7.8, 5.13], [1.19, 10.93, 1.7]]}}, "density": {"method": "The volume that VASP's r²SCAN+rVV10 gave after the learned potential's quench.", "known_error": "It was 4% from the measured density (root mean square) in 45 oxide glasses and dense films.", "g_per_cm3": 6.1}, "thermal_conductivity": {"method": "Calculated by the harmonic theory of Allen and Feldman, in r²SCAN+rVV10 without spin, by our plane-wave PAW DFT code. That relaxed the cell's atoms again at its volume, to 0.003 eV/Å, and found its force constants by perturbation theory, at 500 eV and Γ. They were interpolated to 4×4×4 wavevectors, with the long-ranged forces of the Born charges. A mode's diffusivity sums its couplings to the others by the heat flux, and we gave that sum's delta function a Gaussian's standard deviation of 1.1 meV, which is four spacings of the lower half of the modes. The modes have Bose–Einstein statistics, and the structure is frozen at every temperature. Anharmonicity, the long free paths of sound waves, any electrons' heat and a film's interfaces are left out.", "known_error": "It usually reads low, and it failed its check on films. For about 55 bulk oxide glasses at room temperature, it gave a median 0.8 of the measured value, and 0.65 to 1.1 for eight in ten. About a quarter of those were measured as diffusivities, which we multiplied by our own heat capacities. For 19 oxide and nitride films the median was 0.8 too, but that range was 0.5 to 1.6, and it predicted the changes between one laboratory's films no better than assuming none. In–Zn and In–Ga–Zn oxides read 0.45 to 0.75, and no oxide of Hf or Zr could be checked. Other temperatures are nearly unchecked, and the cold values can be much lower still, as Si₃N₄'s was at 100 K.", "at_300_k_w_per_m_k": 0.615, "along_x_y_and_z_at_300_k_w_per_m_k": [0.602, 0.643, 0.599], "by_temperature_w_per_m_k": {"100 K": 0.338, "150 K": 0.447, "200 K": 0.522, "250 K": 0.575, "300 K": 0.615, "400 K": 0.666, "500 K": 0.697, "600 K": 0.716}}, "dielectric_response": {"method": "Perturbation theory in r²SCAN+rVV10 by our DFT code, on a shifted 2×2×2 mesh, with the ions' part from the harmonic modes at Γ. One soft mode can dominate that part in a cell.", "known_error": "These weren't themselves checked against measurements. In 356 oxide cells both constants were a median 2% above those of a method in VASP, whose static constant erred by about 25% against measured oxides. That one was 1.6 to 1.8 times too high for five of nine films with much La or Zr, and only 0.4 to 0.6 of the four highest measured constants, those of Nb₂O₅, SrTa₂O₆, LaLuO₃ and a bismuth borate.", "electronic_dielectric_constant": 4.06, "static_dielectric_constant": 16.7, "mean_born_charges_e": {"O": -2.49, "Ta": 6.31, "Ti": 4.68}}, "run_times": ["r²SCAN+rVV10 relaxation, perturbation theory with a field and Allen–Feldman sums in our DFT code (98 atoms): 586 s on 16 vCPUs (AMD EPYC)."]}